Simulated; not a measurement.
{"formula": "BaPa2Se5", "space_group": "I4/mcm", "property": "band gap", "method": {"name": "HSE06, without phonons or spin–orbit coupling", "program": "dft", "known_error": "We have no test on such magnets, and in our tests on four magnetic dioxides of actinides HSE06 missed the measured gap by 0.3 eV on average."}, "notes": ["The least direct gap is taken within one spin.", "HSE06 with spin–orbit coupling isn't set up here for magnets.", "Spin–orbit coupling, which is left out, splits a partly filled f shell, and may change this gap markedly.", "Coordinates of k are in the reciprocal axes of the conventional cell.", "The remaining notes are on the crystal's structure and ground state.", "Few compounds of Pa have been made, so a missing competing phase is likelier than usual.", "A partly filled 5f shell has several states in r²SCAN, and a calculation can end in one that is up to 0.1 eV per atom above the lowest, with another gap and another ranking of the magnetic orders.", "r²SCAN puts the filled 5f levels of protactinium too high and the empty ones too low, which can close a gap, and then makes its magnetic order unreliable.", "r²SCAN+rVV10 can give a metal moments that are too large, or that the real one lacks, and can choose the wrong order."], "caution": "Some of these results are doubtful; see the notes after them.", "structure": {"cell": {"a": 7.83, "c": 14}, "sites": [["Ba", "4a", 0, 0, 0.25], ["Pa", "8h", 0.1556, 0.6556, 0], ["Se", "4c", 0, 0, 0], ["Se", "16l", 0.1488, 0.6488, 0.3673]], "relaxed_in": "r²SCAN+rVV10", "starting_structure": "a calculated one from the Open Quantum Materials Database"}, "values": {"band_gap_eV": 0.56, "gap_type": "indirect, but nearly direct", "valence_top_at": "Γ", "conduction_bottom_at": "zone-boundary point k = (0, 0, 1)", "least_direct_gap_eV": 0.58, "least_direct_gap_at": "zone-boundary point k = (0, 0, 1)", "band_gap_with_spin_orbit_eV": null, "sizes_of_the_largest_moments_within_atomic_spheres_μB": {"Pa": 0.89}}, "ground_state": {"method": "r²SCAN+rVV10", "program": "dft", "energy_above_hull_meV_per_atom": 0, "band_gap_eV": 0.0, "band_gap_with_spin_orbit_eV": 0.0, "magnetic_order": "ferromagnetic", "kind_of_order_is_decided_in_this_method": false}, "notes_on_the_results": {"notes": ["Both edges belong to the majority spin.", "HSE06's state is the lower of two that were found with the d or f orbitals filled differently, by 6 meV per atom.", "The structure was relaxed as a metal's, since r²SCAN+rVV10 leaves it no gap.", "The remaining notes are on the crystal's structure and ground state.", "The ground state's moments on protactinium are the spins alone, without the orbital moments that spin–orbit coupling brings. The real moments on protactinium, and their order, may be quite different, or they may vanish.", "The magnetic order is undecided, since the lowest states are too close to rank with confidence.", "Spin–orbit coupling takes the ground state's density of states at the Fermi level from 0.42 to 0.73 per eV per atom. So large a change may come from a sharp peak, and is then unreliable."]}, "run_times": {"this_property": ["HSE06 single point with band energies (16 atoms, 32 k-points, bands at 2 k-points, spin-polarised): 42 min on 16 vCPUs (Intel Xeon).", "HSE06 single point with band energies, 2 runs (16 atoms, 32 k-points, spin-polarised): 17 min (bands at 2 k-points) and 23 min (bands at 8 k-points) on 32 vCPUs (Intel Xeon).", "PBEsol+U single point, 2 runs (16 atoms, 9 k-points, spin-polarised): 39 to 55 s each on 4 vCPUs (Intel Xeon).", "PBEsol+U search for the lowest filling of the orbitals (16 atoms, 9 k-points, spin-polarised, light settings): 6.2 min on 4 vCPUs (Intel Xeon).", "Together these used 33 vCPU-hours."]}}